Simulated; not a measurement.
{"formula": "Ca5Cu2Ir2O12", "space_group": "P1", "property": "orbital make-up of the electronic states", "method": {"name": "r²SCAN+U (U = 3 eV on Cu), with Löwdin's projections of the states", "program": "our DFT code", "known_error": "In our tests on eleven compounds of Cr to Ni, VASP's U, which acts on other orbitals than our DFT code's, gave the d states 1 to 9 points more of the valence edge, in one made the lowest empty state another band's, and moved the d states' centre up by up to 0.4 eV and the anion's p down by up to 0.6 in the five where those were compared, while another choice of orbitals often changes a share by 10 to 60% of itself."}, "notes": ["Our DFT code projects the states on free atoms' orbitals, made orthogonal by Löwdin's method, and our own script averages over energy, so counts and shares are approximate.", "A shell's centre is the mean energy of the middle 80% of its filled states, over all its element's atoms, and its marks are the means around their 10% and 90% points. Its count includes its share of the bonds, so a formally empty shell has one too.", "What a shell has below the lowest energy that is counted, as in the 2s bands of N, O and F, is left out, so its count can be short.", "Energies are from the valence-band top, and states are counted down to −12 eV. A shell may have gaps between its marks, so its centre is a mean and needn't be a level. Weight in a distant band can pull a mark far out, and the centre too.", "The U lowers the filled states of the shell that it acts on and raises the empty ones, so these figures depend on its size.", "The shares of the highest filled and the lowest empty state are means over any states that are degenerate with them. Those within 0.3 eV can differ, since a flatter band nearby can outweigh that state.", "The rest of the states lies in shells that aren't named, such as most elements' outer s, or in no orbital, as between the atoms. Most metals' empty p shells aren't projected on, so their neighbours' counts and shares take in part of that weight.", "The empty d shell of Ca is projected on for the shares, and not for the counts.", "The d shell of Ca is wide enough to take in part of the neighbours' states, so its weight in the filled states can be too high.", "These states are calculated without spin–orbit coupling, which would split Ir 5d.", "The remaining notes are on the crystal's structure and ground state.", "With spin–orbit coupling a gap in r²SCAN+U is usually too narrow, so it needn't be nearer the real one than the gap without.", "The magnetic orders were compared without spin–orbit coupling, which is strong on Ir, and can change which is lowest.", "r²SCAN+U can choose the wrong magnetic order, or give one to a crystal that really has none.", "Where Cu is beyond divalent, the gap and the moments can be false: r²SCAN with a U gave both to LaCuO₃, whose films are paramagnetic metals (Wang et al., arXiv:2504.07369, 2025)."], "caution": "The crystal's structure or ground state is in some doubt; see the notes after the results.", "values": {"filled_shells": {"Cu 3d": {"electrons_per_atom": 9.2, "centre_eV": -4.36, "lower_mark_eV": -6.4, "upper_mark_eV": -2.4}, "Ir 5d": {"electrons_per_atom": 6.4, "centre_eV": -4.53, "lower_mark_eV": -6.8, "upper_mark_eV": -0.5}, "O 2p": {"electrons_per_atom": 5.1, "centre_eV": -3.49, "lower_mark_eV": -6.3, "upper_mark_eV": -1.4}}, "shares_within_0.3_eV_of_the_valence_band_top_percent": {"Ir 5d": 50, "O 2p": 42, "Cu 3d": 2, "Ca 3d": 2, "the rest": 3}, "shares_within_0.3_eV_of_the_conduction_band_bottom_percent": {"Ir 5d": 51, "O 2p": 40, "Ca 3d": 4, "Cu 3d": 2, "the rest": 3}, "shares_of_the_highest_filled_state_percent": {"Ir 5d": 48, "O 2p": 47, "Cu 3d": 2, "Ca 3d": 1, "the rest": 2}, "shares_of_the_lowest_empty_state_percent": {"Ir 5d": 50, "O 2p": 40, "Ca 3d": 5, "Cu 3d": 2, "the rest": 3}}, "structure": {"cell": {"a": 6.431, "b": 6.493, "c": 6.44, "alpha": 91.56, "beta": 92.22, "gamma": 90.66}, "sites": [["Ca", "1a", 0, 0, 0], ["Ca", "1a", 0.1319, 0.8517, 0.4848], ["Ca", "1a", 0.4975, 0.118, 0.8657], ["Ca", "1a", 0.6449, 0.6181, 0.6958], ["Ca", "1a", 0.7933, 0.4844, 0.2017], ["Cu", "1a", 0.216, 0.4745, 0.7562], ["Cu", "1a", 0.5594, 0.0047, 0.4096], ["Ir", "1a", 0.3872, 0.728, 0.0907], ["Ir", "1a", 0.8876, 0.2338, 0.5974], ["O", "1a", 0.1035, 0.6829, 0.1558], ["O", "1a", 0.1751, 0.1769, 0.7137], ["O", "1a", 0.2962, 0.7676, 0.7924], ["O", "1a", 0.3505, 0.0192, 0.1839], ["O", "1a", 0.4358, 0.4489, 0.9716], ["O", "1a", 0.4942, 0.7128, 0.3826], ["O", "1a", 0.5994, 0.2894, 0.5055], ["O", "1a", 0.6713, 0.7986, 0.0214], ["O", "1a", 0.7823, 0.9493, 0.6369], ["O", "1a", 0.8204, 0.2995, 0.8849], ["O", "1a", 0.9436, 0.1559, 0.3207], ["O", "1a", 0.9768, 0.5267, 0.5626]], "relaxed_in": "r²SCAN+U (U = 3 eV on Cu)", "starting_structure": "a calculated one from the Materials Project"}, "ground_state": {"method": "r²SCAN+U", "program": "our DFT code", "energy_above_hull_meV_per_atom": 86, "magnetic_order": "ferrimagnetic"}, "notes_on_the_results": {"notes": ["The remaining notes are on the crystal's structure and ground state.", "Its opposed Cu and Ir moments are equal, as in an antiferromagnet, and it counts as ferrimagnetic only because no symmetry relates their sites.", "The electrons with a U may settle in several states, and this is the lowest that a search found in this cell.", "The crystal has moments on Ir, which has no U, and in our tests on such compounds the gap in r²SCAN+U was typically a third of HSE06's."]}, "run_times": {"this_property": ["Our DFT code, r²SCAN+U single point with density of states, 2 runs (21 atoms, 5×5×5 k-mesh, 9×9×9 k-mesh for the density of states, spin-polarised): 8.3 to 10 min each on 16 vCPUs (AMD EPYC).", "Of these, the runs added for the analysis of the shells (methods run: r²SCAN+U) used 2.7 vCPU-hours.", "Of these, the runs added for the analysis of the band edges (methods run: r²SCAN+U) used 2.2 vCPU-hours.", "A calculation may also rest on runs that weren't added for it."]}}